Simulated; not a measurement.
{"material": "amorphous GeO₂", "defect": "Sb in place of Ge", "method": "These results are calculated by density functional theory, in the hybrid HSE06 unless a key names another functional. The film is modelled by 6 periodic cells, with no surface, which were chosen from 11 for a low energy and a wide gap. First the learned potential PET-MAD-S 1.6 quenched them from the melt at about 60 K/ps, with springs to keep hot anions from pairing. r²SCAN then aged each by keeping whichever of over 100 local disturbances lowered it, and r²SCAN+rVV10 relaxed it to zero stress. Plain r²SCAN then relaxed its atoms once more. Each site is a random Ge atom of a cell. The film only relaxes about the defect, and isn't melted or annealed with it, so an impurity that was there during growth may be bonded otherwise. Our plane-wave PAW DFT code relaxed each charge at fixed volume and spin, first in r²SCAN (500 eV) from distorted starts and from the neighbouring charges' structures, and then in HSE06 (450 eV) from the best of those, at the k-point (¼, ¼, ¼), with Γ too for the band edges. Spin–orbit coupling and zero-point motion are left out. Charged cells have Kumagai and Oba's correction, and vertical levels that of Gake et al., both in our own code, with the film's dielectric constants from perturbation theory in r²SCAN, at Γ in one to three of its cells.", "known_error": "In our tests, mostly on vacancies, H and main-group guests in oxides and nitrides, a site's thermodynamic level in HSE06 moved by 0.05 eV in VASP at the same structures (root mean square), by 0.2 in a cell four times as large, and by 0.2 with 60% more starts, which moved a mean of six sites by 0.1. Most hardly moved, and a few by 1 eV or more. Those starts moved HSE06's vertical levels by 0.4 eV, and formation energies in both HSE06 and r²SCAN by 0.2, apart from two sites in Si₃N₄. Where we compared them, HSE06's gaps of such cells lay from about 1.5 eV under measured ones (SiO₂ and AlN) to about 1 over (Nb₂O₅), so whether a level near an edge is in a real film's gap isn't settled.", "check_against_measurements": "In HSE06, eleven vertical levels in amorphous oxides were 0.9 eV from measured absorption, photoemission and detrapping energies (root mean square), which misses our bar of 0.6, though an absorption also has the attraction that these leave out. The error in a change was 1.2 eV, against 2.1 for predicting none. HSE06's thermodynamic levels in two silicate glasses failed against redox potentials in melts: under 80% of pairs were in order, and changes were worse than predicting none. A melt compensates each charge and these cells don't, and the errors follow the defect's charge, by about 1 eV for each unit.", "definitions": "A level is the Fermi level at which two relaxed charges are equal in energy, whatever barrier lies between them. A vertical level keeps the atoms of its first charge, and has no attraction between electron and hole. Each method's edges are its own highest filled and lowest empty levels of the same cell with nothing added. They can be tail states, and they and the film's own traps can lie on the miscoordinated atoms that a fast quench leaves. U is the level at which a charge gains an electron less that at which it loses one. It is given only at sites where every carrier is on or beside the defect, and the spin on the Sb changes in both steps with no bond between anions made or broken, so its mean needn't be the difference of the mean levels. A carrier counts as spread if under about half of it lies in a sphere of 15 atoms' volume. So small a cell can't hold a shallow, hydrogen-like state. A state with no unpaired electron is spin-restricted. Each method has its own state of each charge, which is the lowest that it found, except that one with a spread carrier has to be 0.7 eV lower to count, and one with a carrier trapped elsewhere 0.5 eV. Charges that weren't tried can be lower, as the film itself can trap further carriers. A bond is any contact within 0.45 Å of the covalent radii's sum that no third atom bridges at over 80°. Formation energies have the Fermi level at the method's own valence edge, and exchange atoms with rhombohedral Sb and Ge. They leave out what the glass itself gained, where undoing the defect shows a gain. If the Sb held all the change, its formal valence would be the charge plus 4. An atom's spin or share is that in its Voronoi cell.", "charges_tried": ["+1", "0", "−1"], "site": "4 of 6", "place_angstrom": [9.0, 0.45, 7.82], "bonds_of_the_Ge_that_was_there_in_r2scan": "O at 1.73, O at 1.74, O at 1.75, O at 1.76 Å", "the_host_cells_atoms_by_number_of_bonds_in_r2scan": {"Ge": {"4": 35, "5": 1}, "O": {"2": 71, "3": 1}}, "structure_before_relaxing_made_from_the_r2scan_host": {"lattice_angstrom": [[11.869, 0.055, -0.05], [0.055, 12.059, -0.165], [-0.05, -0.165, 12.231]], "positions_angstrom": {"Ge1": [2.55, 2.88, 2.69], "Ge2": [0.16, 8.13, 9.55], "Ge3": [2.22, 9.86, 6.77], "Ge4": [2.23, 8.12, 4.3], "Ge5": [9.19, 2.96, 6.04], "Ge6": [11.21, 7.44, 3.66], "Ge7": [11.16, 3.97, 8.07], "Ge8": [5.9, 1.23, 11.0], "Ge9": [8.82, 8.25, 9.52], "Ge10": [4.68, 5.85, 8.45], "Ge11": [6.89, 10.37, 10.67], "Ge12": [6.5, 4.24, 6.69], "Ge13": [1.86, 4.73, -0.04], "Ge14": [11.54, 9.73, 1.49], "Ge15": [11.7, 7.22, 0.14], "Ge16": [7.9, 3.45, 0.23], "Ge17": [6.11, 8.48, 0.77], "Ge18": [5.13, 2.55, 4.39], "Ge19": [2.1, 11.96, 1.6], "Ge20": [2.7, 9.53, 9.87], "Ge21": [6.92, 7.27, 6.94], "Ge22": [1.34, 5.29, 4.46], "Ge23": [8.05, 2.07, 3.3], "Ge24": [4.08, 11.91, 5.46], "Ge25": [1.48, 6.04, 7.77], "Ge26": [4.33, 10.14, 2.8], "Ge27": [8.66, 8.74, 4.87], "Ge28": [9.6, 11.22, 3.54], "Ge29": [2.97, 0.39, 11.22], "Ge30": [4.07, 6.73, 11.26], "Ge31": [6.05, 11.85, 8.08], "Ge32": [10.84, 10.35, 6.32], "Ge33": [8.56, 6.64, -0.04], "Ge34": [0.94, 2.29, 9.94], "Ge35": [9.85, 2.2, 10.27], "O36": [4.37, 1.22, 11.84], "O37": [3.28, 5.21, 11.53], "O38": [9.49, 7.68, 3.72], "O39": [2.87, 8.48, 5.87], "O40": [5.21, 7.05, 7.27], "O41": [9.08, 0.69, 3.06], "O42": [11.48, 9.03, -0.09], "O43": [8.48, 9.67, 10.5], "O44": [2.34, 1.27, 9.86], "O45": [1.59, 5.37, 6.18], "O46": [4.82, 11.51, 6.96], "O47": [8.25, 10.3, 4.19], "O48": [10.06, 11.11, 7.69], "O49": [2.01, 1.22, 2.9], "O50": [0.86, 10.82, 2.06], "O51": [10.17, 6.46, 0.57], "O52": [7.54, 5.65, 6.63], "O53": [7.71, 5.16, 0.26], "O54": [5.86, 9.32, 11.59], "O55": [7.14, 8.13, 5.43], "O56": [6.97, 11.96, 11.39], "O57": [2.97, 5.57, 8.55], "O58": [11.41, 1.43, 10.43], "O59": [11.81, 8.03, 2.08], "O60": [10.42, 8.44, 8.9], "O61": [5.25, 6.39, 10.01], "O62": [7.65, 2.96, 6.9], "O63": [6.16, 10.44, 9.09], "O64": [4.88, 11.04, 4.17], "O65": [0.99, 5.97, 0.82], "O66": [6.55, 1.58, 4.04], "O67": [5.6, 1.16, 9.27], "O68": [3.53, 10.83, 10.68], "O69": [0.2, 6.82, 10.7], "O70": [10.42, 4.11, 6.49], "O71": [7.63, 2.86, 1.83], "O72": [0.49, 8.37, 4.62], "O73": [2.22, 3.44, 1.09], "O74": [8.57, 6.8, 10.47], "O75": [0.52, 10.03, 7.06], "O76": [4.27, 3.02, 2.95], "O77": [3.05, 8.03, 10.7], "O78": [5.58, 4.02, 5.22], "O79": [4.06, 1.57, 5.38], "O80": [1.22, 7.71, 8.17], "O81": [4.9, 7.24, 0.55], "O82": [5.77, 9.34, 2.24], "O83": [9.91, 8.88, 6.08], "O84": [9.36, 2.65, 11.87], "O85": [0.59, 2.75, 8.27], "O86": [3.69, 11.22, 1.59], "O87": [1.74, 0.5, 0.17], "O88": [1.66, 3.67, 3.96], "O89": [2.48, 11.26, 5.71], "O90": [5.43, 4.32, 8.06], "O91": [10.85, 11.23, 4.78], "O92": [9.81, 1.43, 6.62], "O93": [7.74, 8.15, 8.17], "O94": [8.78, 1.07, 9.45], "O95": [2.99, 9.04, 3.05], "O96": [2.46, 6.46, 3.79], "O97": [8.94, 3.17, 4.34], "O98": [7.73, 7.87, 0.89], "O99": [10.05, 10.32, 2.1], "O100": [0.96, 9.63, 10.01], "O101": [9.92, 3.64, 9.26], "O102": [11.85, 5.51, 8.38], "O103": [7.47, 12.08, 7.09], "O104": [0.98, 3.76, 10.89], "O105": [3.17, 9.77, 8.22], "O106": [11.57, 5.76, 3.92], "O107": [6.6, 2.77, 11.36], "Sb108": [9.0, 0.45, 7.82]}}, "gap_in_hse06_ev": 5.14, "gap_in_r2scan_ev": 3.87, "levels": [{"charges": "+1/0", "above_valence_edge_in_hse06_ev": 3.07, "below_conduction_edge_in_hse06_ev": 2.06, "above_valence_edge_in_r2scan_ev": 2.15}, {"charges": "0/−1", "above_valence_edge_in_hse06_ev": 3.23, "below_conduction_edge_in_hse06_ev": 1.91, "above_valence_edge_in_r2scan_ev": 2.33}], "vertical_levels": [{"from_charge": "+1", "to_charge": "0", "above_valence_edge_in_hse06_ev": 4.73, "below_conduction_edge_in_hse06_ev": 0.41}, {"from_charge": "0", "to_charge": "+1", "above_valence_edge_in_hse06_ev": 1.24, "below_conduction_edge_in_hse06_ev": 3.89}, {"from_charge": "0", "to_charge": "−1", "above_valence_edge_in_hse06_ev": 4.86, "below_conduction_edge_in_hse06_ev": 0.27}, {"from_charge": "−1", "to_charge": "0", "above_valence_edge_in_hse06_ev": 1.77, "below_conduction_edge_in_hse06_ev": 3.36}], "u_by_charge_in_hse06_ev": {"0": 0.16}, "states_in_hse06": [{"charge": "+1", "unpaired_electrons": 0, "lowest_of_the_charges_tried_at_fermi_levels": "below 3.07 eV", "formation_energy_in_r2scan_ev": 0.28, "correction_included_in_hse06_ev": 0.38, "bonds_of_the_added_Sb": "O at 1.85, O at 1.85, O at 1.87, O at 1.88 Å", "unpaired_electrons_tried_in_either_method": [0], "starts": {"HSE06": 1, "r²SCAN": 8}, "largest_force_ev_per_angstrom": 0.019, "relaxed_positions_of_atoms_that_moved_over_0.15_angstrom": {"Ge5": [9.28, 3.12, 5.87], "O62": [7.82, 2.93, 6.87], "O71": [7.58, 2.73, 1.74], "O84": [9.38, 2.81, 11.86], "O90": [5.56, 4.26, 8.16], "O92": [9.89, 1.51, 6.34], "O97": [8.89, 3.3, 4.21], "O103": [7.32, 12.1, 7.04], "Sb108": [8.95, 0.63, 7.7]}}, {"charge": "0", "unpaired_electrons": 1, "carriers": "on or beside the defect", "lowest_of_the_charges_tried_at_fermi_levels": "above 3.07 eV and below 3.23 eV", "formation_energy_in_r2scan_ev": 2.43, "bonds_of_the_added_Sb": "O at 1.89, O at 1.89, O at 2.02, O at 2.02 Å", "atoms_with_most_spin": [{"atom": "Sb108", "spin": 0.35}, {"atom": "O94", "spin": 0.24, "from_the_added_atom_angstrom": 2.0, "bonds": "Ge at 1.75, Sb at 2.02 Å"}, {"atom": "O92", "spin": 0.22, "from_the_added_atom_angstrom": 2.0, "bonds": "Ge at 1.75, Sb at 2.02 Å"}], "unpaired_electrons_tried_in_either_method": [1], "starts": {"HSE06": 1, "r²SCAN": 16}, "largest_force_ev_per_angstrom": 0.029, "relaxed_positions_of_atoms_that_moved_over_0.15_angstrom": {"Ge5": [9.19, 3.0, 5.72], "Ge27": [8.65, 8.91, 4.94], "Ge31": [6.14, 11.73, 8.1], "Ge32": [10.97, 10.48, 6.24], "Ge35": [9.87, 2.26, 10.44], "O38": [9.51, 7.77, 3.89], "O46": [5.03, 11.36, 6.87], "O48": [10.49, 11.49, 7.57], "O55": [7.13, 8.3, 5.5], "O58": [11.44, 1.53, 10.64], "O62": [7.75, 3.05, 6.75], "O70": [10.48, 3.93, 6.42], "O71": [7.41, 2.74, 1.69], "O75": [0.59, 9.89, 6.96], "O83": [9.82, 9.15, 6.21], "O84": [9.39, 2.89, 11.98], "O85": [0.51, 2.62, 8.3], "O89": [2.55, 11.32, 5.84], "O91": [10.98, 11.17, 4.61], "O92": [9.5, 1.29, 5.85], "O94": [8.83, 1.02, 9.77], "O97": [8.83, 3.39, 4.07], "O103": [7.67, 11.83, 7.28], "O107": [6.67, 2.79, 11.21], "Sb108": [9.15, 0.82, 7.78]}}, {"charge": "−1", "unpaired_electrons": 0, "carriers": "on or beside the defect", "lowest_of_the_charges_tried_at_fermi_levels": "above 3.23 eV", "formation_energy_in_r2scan_ev": 4.77, "correction_included_in_hse06_ev": 0.15, "bonds_of_the_added_Sb": "O at 1.96, O at 1.98, O at 2.06, O at 2.19 Å", "unpaired_electrons_tried_in_either_method": [0, 2], "starts": {"HSE06": 2, "r²SCAN": 28}, "largest_force_ev_per_angstrom": 0.03, "relaxed_positions_of_atoms_that_moved_over_0.15_angstrom": {"Ge2": [0.07, 8.1, 9.34], "Ge5": [9.2, 2.55, 6.41], "Ge6": [11.1, 7.54, 3.9], "Ge8": [5.99, 1.21, 11.3], "Ge14": [11.73, 9.67, 1.54], "Ge15": [11.75, 7.19, -0.05], "Ge16": [8.03, 3.55, 0.57], "Ge19": [2.16, 11.96, 1.77], "Ge23": [8.13, 1.95, 3.4], "Ge24": [4.19, 11.97, 5.57], "Ge26": [4.49, 10.19, 2.98], "Ge27": [8.58, 8.51, 4.46], "Ge28": [9.57, 11.11, 3.06], "Ge31": [6.11, 12.1, 8.3], "Ge32": [10.92, 10.24, 5.72], "Ge35": [9.82, 2.33, 10.51], "O36": [4.38, 1.09, 12.0], "O38": [9.32, 7.26, 3.51], "O41": [8.77, 0.51, 2.69], "O42": [12.02, 8.94, -0.01], "O44": [2.32, 1.27, 10.01], "O45": [1.89, 5.35, 6.16], "O46": [4.84, 12.06, 7.15], "O47": [8.33, 10.05, 3.7], "O48": [9.56, 10.83, 6.52], "O50": [1.11, 10.65, 2.19], "O51": [10.19, 6.58, 0.44], "O56": [6.94, 11.84, 11.61], "O58": [11.38, 1.51, 10.59], "O59": [11.57, 8.09, 2.27], "O60": [10.3, 8.46, 8.77], "O62": [7.55, 2.84, 6.91], "O63": [5.98, 10.6, 9.2], "O64": [5.05, 10.91, 4.46], "O66": [6.49, 1.62, 3.91], "O67": [5.69, 1.33, 9.59], "O68": [3.38, 10.77, 10.76], "O69": [0.04, 6.81, 10.5], "O70": [10.25, 3.93, 6.65], "O71": [8.08, 3.28, 2.29], "O72": [0.68, 8.43, 4.6], "O75": [0.45, 10.14, 6.81], "O79": [4.02, 1.55, 5.19], "O80": [1.13, 7.69, 7.98], "O83": [10.23, 8.6, 5.3], "O84": [9.5, 2.92, 12.14], "O86": [3.82, 11.42, 1.93], "O87": [1.78, 0.43, 0.32], "O88": [1.52, 3.75, 3.89], "O91": [10.96, 11.06, 4.15], "O92": [10.02, 1.39, 7.38], "O94": [8.62, 1.29, 9.91], "O95": [3.26, 8.97, 3.08], "O97": [9.22, 2.31, 4.69], "O99": [10.21, 10.5, 1.55], "O100": [0.84, 9.6, 9.84], "O101": [10.05, 3.77, 9.52], "O102": [11.85, 5.48, 8.19], "O103": [7.62, 12.13, 7.5], "O106": [11.58, 5.9, 4.25], "O107": [6.6, 2.62, 12.08], "Sb108": [9.36, -0.15, 8.43]}}]}